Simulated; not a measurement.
{"formula": "ZnInGaO4", "crystal": "ordered InGaZnO4", "space_group": "R3m", "property": "how much a point defect lowers the lattice thermal conductivity", "of": {"defect": "Co on Zn's site", "site": "3a (0, 0, -0.0004)", "charge": 1, "unpaired_electrons": 4, "guest's_distance_from_that_site_in_r²SCAN_Å": 0.1, "masses_amu": {"Co": 58.9, "Zn": 65.4}, "1e20_per_cm3_as_percent_of_the_atoms": 0.12}, "series": ["Defects on Zn's site in ordered InGaZnO4, at a charge of +1, as scatterers of heat", "Co on Zn's site in ordered InGaZnO4, at each charge, as a scatterer of heat", "Co on Zn's site in different crystals, at a charge of +1, as a scatterer of heat"], "method": {"programs": "VASP 6.6.1 for the forces, phono3py 4.13 for three-phonon scattering and the Boltzmann equation, FourPhonon 1.3 for four-phonon scattering, and our own scripts for the sum over the three lowest branches, isotope scattering (by Tamura's formula), relaxations, force constants and T-matrix", "steps": ["The defect's spin and starting structure were taken from a separate search of ours in VASP, among several structures. By that search's energies in r²SCAN, set against HSE06's band edges, this is its stable charge for Fermi levels from 0.83 to 1.97 eV above the valence-band top, in a gap of 3.03 eV.", "It was relaxed in r²SCAN in supercells of 63 and 175 sites, and from r²SCAN's structure in HSE06 and in PBEsol in 63, each at that method's own lattice constants, in a uniform background charge, with its spin held. Its distances and stretching constants are given for the large supercell in r²SCAN, and for the small one in the other two. ", "In each of those, force constants were calculated for the guest and its first neighbours, and for any far-moved or spin-bearing atoms and their neighbours, by moves of ±0.02 Å, with symmetry used for equivalent atoms. In r²SCAN's small supercell that was done for the nearest 15 atoms, out to about the second neighbours, and every method takes the outer ones' part from there. HSE06 and PBEsol take the change from the small supercell to the large one from r²SCAN. Further out, to about 9 Å, the change in the force constants comes from the defect's strain and the pure crystal's third-order constants.", "Each phonon's rate of scattering is the T-matrix's, which holds to all orders for one defect in an endless crystal (after Mingo and others, 2010). It's averaged over the defect's orientations, multiplied by the concentration, and added to the phonon's other rates. A rate that is given for a frequency is a weighted mean over the phonons within about 12% of it, each scaled to it as the fourth power (or within about 20% and as the square, for the pure crystal's). So near a sharp resonance it can be far from the rate at that very frequency. Mass and bonds interfere, so their separate parts don't add up to the whole. A resonance here is a frequency at which one scattering channel's phase shift rises through an odd multiple of π/2, where that channel scatters as strongly as it can. It may be sharp or very broad, and is counted only if the shift goes on by at least 0.1π before it falls back. The shifts are found with the crystal's spectrum smoothed over about 0.2% of its highest frequency, so a resonance that needs a sharper feature of that spectrum, such as a flat band's edge, isn't counted. In 200 tests on coarser grids of frequencies and wavevectors, 96% gave the same result within 3%. In the others the lowest resonance moved by up to 60%, or was found on only one grid.", "The pure crystal was relaxed in each method, at 0 K and with no thermal expansion. HSE06's was relaxed in r²SCAN with the hybrid's change in the forces and stress added, as found in a supercell of 63 atoms.", "Its harmonic force constants come from moving each atom by ±0.02 Å, in r²SCAN in a supercell of 224 atoms. HSE06's and PBEsol's are those, plus the method's own difference from r²SCAN in 63 atoms. Each supercell has one k-point, away from Γ, and a cutoff of 420 eV. The dipoles' long-range part has VASP's Born charges in PBEsol, and the electronic permittivity in r²SCAN from our DFT code. It's multiplied by 1.07 in HSE06 and 0.89 in PBEsol, as fitted to their distant force constants.", "Its third- and fourth-order constants were fitted to the forces in small, randomly shaken supercells, in r²SCAN and in PBEsol. HSE06 has no fit of its own. It takes r²SCAN's, with the third order multiplied by 0.97, the ratio of the two methods' cubic forces in one shaken supercell.", "The conductivity is the lattice's alone, with three-phonon, four-phonon and natural isotope scattering, and is a mean over directions unless one is named. Relaxation times were summed over a mesh of 4,761 wavevectors, except in the three lowest branches, which our own script summed over 6,000 distinct ones that crowd towards Γ. There the three- and four-phonon rates are interpolated, with the three-phonon ones near Γ calculated on meshes two and four times as fine. For longer waves than were calculated, both are taken to fall as the square of the frequency. What the full solution of the Boltzmann equation adds to the relaxation times' result was taken from a mesh of 729 wavevectors, and the tunnelling between branches was added."], "known_error": "This method missed our pass mark against measurements at 300 K. For 11 impurities that give few free carriers, r²SCAN's added thermal resistivity is typically off by a factor of 1.6, either way, where the mark was 1.5. The worst three are off by 2.5 to 3, and the conductivity itself typically by 22%. Of 21 pairs of their samples that differ clearly, 15 are in the right order. A twelfth impurity gave no result. No oxide is in that check. It's much worse for dopants that give free carriers. For five in Si, 3C-SiC and GaN, the measured added resistivity is typically four times r²SCAN's, and can be far more, probably because the carriers' own scattering is left out. So these values aren't those of a crystal with that many free carriers. The change in the force constants is cut off beyond the nearest atoms, in every method alike. Against r²SCAN's own forces for a frozen sound wave, on ten dopants, that put the bonds' part of the scattering off by about 10% in the middle of the acoustic band, and by a typical factor of 1.5 (2.7 at worst) at the lowest frequencies tested, either way. Against published calculations of 12 defects, r²SCAN's added resistivity is within 40% for nine. For three shallow dopants it's about two to four times smaller than theirs, which we haven't explained."}, "results": {"r²SCAN": {"mean_conductivity_at_300_K_without_free_carriers_W_per_m_K": {"pure": 24.6, "1e17 per cm³": 24.6, "1e18 per cm³": 24.6, "1e19 per cm³": 24.4, "1e20 per cm³": 23.0, "1e21 per cm³": 17.5}, "defects_per_cm3_that_lower_it_by": {"a tenth": 1.7e+20, "half": "over 1e21"}, "with_1e20_defects_per_cm3": {"fall_at_300_K_percent": 6.5, "added_thermal_resistivity_at_300_K_m_K_per_kW": 2.8, "conductivity_at_300_K_with_part_of_the_scattering_W_per_m_K": {"the change of mass alone": 24.6, "the change of the bonds alone": 23.0}, "other_conductivities_W_per_m_K": {"across c, at 300 K": {"pure": 27.8, "with_defects": 25.8}, "along c, at 300 K": {"pure": 18.2, "with_defects": 17.5}, "at 200 K": {"pure": 43.5, "with_defects": 39.1}, "at 400 K": {"pure": 17.2, "with_defects": 16.4}, "at 600 K": {"pure": 10.6, "with_defects": 10.3}, "with boundaries that limit free paths to 20 nm, at 300 K": {"pure": 5.76, "with_defects": 5.4}, "with boundaries that limit free paths to 100 nm, at 300 K": {"pure": 10.4, "with_defects": 9.48}, "with boundaries that limit free paths to 1000 nm, at 300 K": {"pure": 17.0, "with_defects": 15.5}}, "below_which_half_of_the_heat_is_carried_by_relaxation_times_at_300_K": {"frequency_THz": {"pure": 1.7}, "free_path_nm": {"pure": 180}}, "mean_scattering_rates_of_phonons_at_300_K_per_ns": {"0.5 THz": {"by_the_defects": 0.0035, "by_their_mass_alone": 5.2e-05, "by_their_bonds_alone": 0.0035, "in_the_pure_crystal": 1.8}, "1 THz": {"by_the_defects": 0.073, "by_their_mass_alone": 0.00092, "by_their_bonds_alone": 0.072, "in_the_pure_crystal": 8.0}, "1.5 THz": {"by_the_defects": 0.62, "by_their_mass_alone": 0.0056, "by_their_bonds_alone": 0.61, "in_the_pure_crystal": 21}, "2 THz": {"by_the_defects": 3.1, "by_their_mass_alone": 0.022, "by_their_bonds_alone": 3.2, "in_the_pure_crystal": 37}, "3 THz": {"by_the_defects": 30, "by_their_mass_alone": 0.29, "by_their_bonds_alone": 31, "in_the_pure_crystal": 130}, "4 THz": {"by_the_defects": 22, "by_their_mass_alone": 1.2, "by_their_bonds_alone": 22, "in_the_pure_crystal": 170}}}, "lowest_resonance": {"frequency_THz": 5.4}, "the_guest's_neighbours": [{"to": "1 O", "distance_Å": 1.86, "stretching_constant_eV_per_Å2": 9.2}, {"to": "2 O", "distance_Å": 1.91, "stretching_constant_eV_per_Å2": 6.7}, {"to": "1 O", "distance_Å": 1.94, "stretching_constant_eV_per_Å2": 5.4}, {"to": "1 O", "distance_Å": 2.32, "stretching_constant_eV_per_Å2": -0.9}], "Zn's_neighbours_in_the_pure_crystal": [{"to": "1 O", "distance_Å": 1.97, "stretching_constant_eV_per_Å2": 5.5}, {"to": "3 O", "distance_Å": 2.0, "stretching_constant_eV_per_Å2": 4.9}, {"to": "1 O", "distance_Å": 2.52, "stretching_constant_eV_per_Å2": -0.7}], "principal_stiffnesses_against_moving_that_atom_alone_eV_per_Å2": {"Co": [12.9, 12.9, 21.1], "Zn in the pure crystal": [10.4, 10.4, 11.0]}}, "HSE06": {"mean_conductivity_at_300_K_without_free_carriers_W_per_m_K": {"pure": 25.5, "1e17 per cm³": 25.5, "1e18 per cm³": 25.5, "1e19 per cm³": 25.2, "1e20 per cm³": 23.3, "1e21 per cm³": 17.1}, "defects_per_cm3_that_lower_it_by": {"a tenth": 1.2e+20, "half": "over 1e21"}, "with_1e20_defects_per_cm3": {"fall_at_300_K_percent": 8.6, "added_thermal_resistivity_at_300_K_m_K_per_kW": 3.7, "conductivity_at_300_K_with_part_of_the_scattering_W_per_m_K": {"the change of mass alone": 25.4, "the change of the bonds alone": 23.2}, "other_conductivities_W_per_m_K": {"across c, at 300 K": {"pure": 28.7, "with_defects": 25.9}, "along c, at 300 K": {"pure": 19.1, "with_defects": 18.1}, "at 200 K": {"pure": 44.8, "with_defects": 39.0}, "at 400 K": {"pure": 17.8, "with_defects": 16.6}, "at 600 K": {"pure": 11.0, "with_defects": 10.5}, "with boundaries that limit free paths to 20 nm, at 300 K": {"pure": 5.88, "with_defects": 5.44}, "with boundaries that limit free paths to 100 nm, at 300 K": {"pure": 10.7, "with_defects": 9.49}, "with boundaries that limit free paths to 1000 nm, at 300 K": {"pure": 17.4, "with_defects": 15.4}}, "below_which_half_of_the_heat_is_carried_by_relaxation_times_at_300_K": {"frequency_THz": {"pure": 1.7}, "free_path_nm": {"pure": 180}}, "mean_scattering_rates_of_phonons_at_300_K_per_ns": {"0.5 THz": {"by_the_defects": 0.0046, "by_their_mass_alone": 4.9e-05, "by_their_bonds_alone": 0.0045, "in_the_pure_crystal": 1.7}, "1 THz": {"by_the_defects": 0.093, "by_their_mass_alone": 0.00084, "by_their_bonds_alone": 0.093, "in_the_pure_crystal": 8.2}, "1.5 THz": {"by_the_defects": 0.77, "by_their_mass_alone": 0.005, "by_their_bonds_alone": 0.77, "in_the_pure_crystal": 20}, "2 THz": {"by_the_defects": 4.8, "by_their_mass_alone": 0.019, "by_their_bonds_alone": 5.3, "in_the_pure_crystal": 35}, "3 THz": {"by_the_defects": 30, "by_their_mass_alone": 0.22, "by_their_bonds_alone": 31, "in_the_pure_crystal": 120}, "4 THz": {"by_the_defects": 26, "by_their_mass_alone": 1.1, "by_their_bonds_alone": 27, "in_the_pure_crystal": 170}}}, "lowest_resonance": {"frequency_THz": 2.5}, "the_guest's_neighbours": [{"to": "1 O", "distance_Å": 1.85, "stretching_constant_eV_per_Å2": 9.6}, {"to": "1 O", "distance_Å": 1.89, "stretching_constant_eV_per_Å2": 6.2}, {"to": "1 O", "distance_Å": 1.92, "stretching_constant_eV_per_Å2": 6.8}, {"to": "1 O", "distance_Å": 1.95, "stretching_constant_eV_per_Å2": 4.5}, {"to": "1 O", "distance_Å": 2.33, "stretching_constant_eV_per_Å2": -1.5}], "Zn's_neighbours_in_the_pure_crystal": [{"to": "1 O", "distance_Å": 1.98, "stretching_constant_eV_per_Å2": 5.2}, {"to": "3 O", "distance_Å": 2.0, "stretching_constant_eV_per_Å2": 4.9}, {"to": "1 O", "distance_Å": 2.54, "stretching_constant_eV_per_Å2": -0.8}], "principal_stiffnesses_against_moving_that_atom_alone_eV_per_Å2": {"Co": [12.7, 13.7, 22.0], "Zn in the pure crystal": [10.7, 10.7, 10.9]}}, "PBEsol": {"no_result": "Relaxed in PBEsol, in the small supercell, its highest filled level lies only 0.01 eV below the lowest empty one of that spin. Its vibrations would then mix those levels, which force constants don't describe."}}, "agreement": "At 300 K, 1e20 of these defects per cm³ lower the mean conductivity by 6.5% in r²SCAN and 8.6% in HSE06. So the methods roughly agree on the added resistivity, whose largest value is 1.31 times the smallest. Beside that of the Zn that it replaces, the guest's mean stiffness is 47% higher in r²SCAN and 50% higher in HSE06. In r²SCAN and HSE06 the change of the bonds alone scatters more than that of mass. The lowest resonance is at 5.4 THz in r²SCAN and 2.5 THz in HSE06.", "structure": {"host": {"cell_in_Å": {"r²SCAN": {"a": 3.317, "c": 25.809}, "HSE06": {"a": 3.313, "c": 25.837}, "PBEsol": {"a": 3.317, "c": 25.791}}, "sites_in_r²SCAN": [["Zn", "3a", 0.0, 0.0, -0.0004], ["In", "3a", 0.0, 0.0, 0.2153], ["Ga", "3a", 0.0, 0.0, 0.4313], ["O", "3a", 0.0, 0.0, 0.0973], ["O", "3a", 0.0, 0.0, 0.3548], ["O", "3a", 0.0, 0.0, 0.507], ["O", "3a", 0.0, 0.0, 0.9232]], "starting_structure": "a calculated one from the Materials Project"}, "the_guest's_place_in_r²SCAN_as_fractions_of_the_cell": [0.007, 0.993, 0.003], "nearby_atoms_in_r²SCAN_in_Å_from_the_guest_with_x_along_a_and_y_in_the_plane_of_a_and_b": [["Co", 0.0, 0.0, 0.0], ["O", 1.58, -0.91, 0.39], ["O", -1.64, -0.88, 0.44], ["O", -0.06, 1.86, 0.44], ["O", -0.03, 0.01, -1.94], ["O", -0.02, 0.01, 2.32], ["Ga", 1.63, -0.94, 2.5], ["Ga", -1.7, -0.94, 2.48], ["Ga", -0.04, 1.94, 2.48], ["Zn", 1.63, -2.9, -0.1], ["Zn", 1.63, 2.9, -0.09], ["Zn", 3.32, 0.03, -0.1], ["Zn", -1.7, -2.86, -0.09], ["Zn", -1.72, 2.91, -0.1], ["Zn", -3.38, 0.04, -0.1]]}, "notes": {"on all the methods": ["These values are for this defect alone, spread at random, with no clusters or precipitates. The higher concentrations may be far more than the crystal can dissolve.", "A charged defect comes with free carriers or with other defects that balance its charge, and their own scattering is left out, as is any heat that carriers conduct. For a shallow dopant, the free carriers can scatter more than the dopant does.", "The charge's pull on the ions is included only within the supercell. In 16 tests in r²SCAN, carrying it on to 11 Å by Coulomb's law typically raised the added resistivity by about 10% (from −4 to +21%), so it's probably a little low here, unless other charges screen that pull. The rates at the lowest frequencies typically rose by half, and at most nearly threefold, while some others fell. In 56 more tests it moved the lowest resonance by over 10% in about a tenth, and at most by a factor of two.", "Scattering by the defect's spin, or by its hopping between equivalent distortions, is left out.", "In r²SCAN the defect has less symmetry in the small supercell than in the large one. So where HSE06 and PBEsol split neighbours or stiffnesses that are alike in r²SCAN, that's probably their small supercell's doing.", "Spin–orbit coupling is left out.", "In r²SCAN, the added resistivity at 1e20 per cm³ changes by 0.18% without the finest mesh of wavevectors, by relaxation times, and by 16% if the second neighbours' own force constants come from the strain alone. So the change in the bonds reaches far, and some of it probably lies beyond the atoms that were moved.", "The real material's atoms are disordered, which scatters phonons strongly. This ordered model conducts much better, so a defect lowers its conductivity by a larger share.", "The pure crystal's own force constants and scattering rates were calculated once beforehand, in 1,491 core-hours, which the runs below leave out.", "VASP prints its BRMIX warning once in a charged cell's first, rough run, since that starts from neutral atoms' density. That one is harmless."]}, "run_times": ["r²SCAN relaxation in VASP, 2 runs (63 atoms): 1,263 to 1,768 s each on 16 vCPUs (AMD EPYC).", "r²SCAN force constants in VASP, 8 runs (63 atoms): 1,338 to 5,133 s each on 16 vCPUs (AMD EPYC, Intel Xeon).", "the change in the force constants, and the supercell's stability, 3 runs: 2 s each on 4 vCPUs (AMD EPYC, Intel Xeon).", "r²SCAN relaxation in VASP, 2 runs (175 atoms): 1,592 to 12,710 s each on 32 vCPUs (AMD EPYC, Intel Xeon).", "r²SCAN force constants in VASP, 5 runs (175 atoms): 5,841 to 10,486 s each on 32 vCPUs (AMD EPYC, Intel Xeon).", "the T-matrix, and the Boltzmann equation in phono3py, 2 runs: 212 to 222 s each on 16 vCPUs (AMD EPYC).", "the scattering's phase shifts, for any resonances, 2 runs: 69 to 87 s each on 16 vCPUs (AMD EPYC, Intel Xeon).", "HSE06 relaxation in VASP, 2 runs (63 atoms): 6,245 to 9,323 s each on 32 vCPUs (AMD EPYC).", "HSE06 single point, with the orbitals' phases, in VASP (63 atoms): 3,482 s on 32 vCPUs (AMD EPYC).", "HSE06 force constants in VASP, 6 runs (63 atoms): 10,339 to 20,875 s each on 32 vCPUs (AMD EPYC, Intel Xeon).", "PBEsol relaxation in VASP, 2 runs (63 atoms): 1,302 to 1,652 s each on 16 vCPUs (AMD EPYC, Intel Xeon)."]}